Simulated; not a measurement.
{"formula": "La2S3", "space_group": "Ia-3", "property": "relaxed structure and formation energy", "method": {"name": "r²SCAN+rVV10", "program": "dft"}, "notes": ["A learned potential took the relaxation's first steps, and DFT finished it. No distortion of lower symmetry was looked for, except any that an order of spins or orbitals brings, so the crystal may be unstable against one.", "The hull is built from a list of measured and predicted phases of these elements, in the same method. Most of those were relaxed by a learned potential and then loosely by DFT, which in a few left the potential's cell as it was.", "A label such as La1 counts that element's sites, in the structure's order.", "The formation energy is relative to double hcp La and orthorhombic S₈.", "The gap in r²SCAN+rVV10 is typically 20 to 30% too narrow, by our tests."], "values": {"formation_energy_eV_per_atom": -2.465, "energy_above_hull_meV_per_atom": 73, "cohesive_energy_eV_per_atom": 6.0, "band_gap_eV": 2.79, "gap_is_direct": false, "least_direct_gap_eV": 2.84, "density_g_per_cm3": 4.13, "volume_Å3_per_atom": 30.05, "magnetic_order": "none", "dimensions_of_bonding": 3, "is_polar": false, "nearest_neighbours_Å": {"La–S": 2.87}, "neighbours": {"La1": "6 S at 2.88 Å [LaS₆ octahedron, angles 81 to 99°]", "La2": "6 S (2 at 2.87, 2 at 2.88 and 2 at 2.91 Å)", "S": "4 La (1 at 2.87, 2 at 2.88 and 1 at 2.91 Å)"}, "lowest_mixture_of_other_formulas": [{"formula": "La15S22", "space_group": "C2/m", "share_of_atoms": 0.911, "formation_energy_eV_per_atom": -2.482, "structure_is_by_analogy": true}, {"formula": "La10S19", "space_group": "P4_2/n", "share_of_atoms": 0.089, "formation_energy_eV_per_atom": -2.245, "structure_is_from": "the Materials Project"}], "energy_above_that_mixture_meV_per_atom": -4}, "measured": ["Measured on La2S3 (phase not stated): band gap 3.0 eV.", "Measured on La2S3 (phase not stated): band gap 2.8 eV.", "Measured on La2S3 (phase not stated): band gap 2.91 eV.", "Measured on La2S3 (phase not stated): cohesive energy 6.04 eV per atom (heats of formation).", "Measured on La2S3 (phase not stated): density 4.911 g/cm³.", "Measured on La2S3 (γ, I-43d): density 4.997 g/cm³ (pycnometry).", "Measured on La2S3 (phase not stated): density 4.91 g/cm³ (hexagonal).", "Measured on La2S3 (phase not stated): formation enthalpy -289 kcal/mol (298 K).", "Measured on La2S3 (phase not stated): formation enthalpy -1230 kJ/mol (298 K).", "Measured on La2S3 (Ce2S3 type, I-43d): formation enthalpy -292 kcal/mol (298 K).", "Measured on La2S3 (γ, Th3P4-defect structure, I-43d): optical gap 2.8 eV.", "Measured on La2S3 (γ, Th3P4-defect structure, I-43d): optical gap 2.9 eV.", "Measured on La2S3 (Pnma): volume 25.78 Å³/atom (diffraction)."], "structure": {"cell": {"a": 13.396}, "sites": [["La", "8a", 0, 0, 0], ["La", "24d", 0.2913, 0, 0.25], ["S", "48e", 0.094, 0.1417, 0.6317]], "relaxed_in": "r²SCAN+rVV10", "before_relaxation": {"source": "a guess, made by putting other elements into another crystal's structure, and relaxing or resizing it with learned potentials", "space_group": "Ia-3", "cell": {"a": 13.446}, "sites": [["La", "8a", 0, 0, 0], ["La", "24d", 0.2908, 0, 0.25], ["S", "48e", 0.0941, 0.1418, 0.6319]]}}, "notes_on_the_results": {"notes": ["Through its 6 S, each La shares edges with 6 La, and corners with 6 La (La–S–La 127 to 128°).", "The crystal lies 73 meV per atom above another structure of this formula, a measured one (COD 1527122) in space group Pnma. That structure has a formation energy of −2.538 eV per atom and 25.0 Å³ per atom, and is listed with 20 atoms in its primitive cell. On its own mesh of k-points, that structure's gap is 1.3 eV in r²SCAN+rVV10.", "The relaxed crystal is itself among the listed phases, one built by analogy with a form of Tm₂S₃.", "No moments survive from a start with parallel spins.", "The band gap is indirect, from a point near k = (0.67, 0, 0) to Γ. The least direct gap lies at Γ. Here k is in the reciprocal axes of the conventional cell."], "on_the_method": {"known_error": "On compounds with a large volume per atom in our tests, it missed measured formation enthalpies by 0.06 eV per atom and volumes by 1.7% on average. Its competing phases and elements may have used any of our builds. Put on one zero, their energies agreed within 0.13 meV per atom in nine of ten, but about one magnetic run in fifty ended in another state."}}, "run_times": {"relaxation_and_ground_state": ["The learned potential PET-MAD, first guess at the structure, which DFT may not use (40 atoms): 18 s on 4 vCPUs (AMD EPYC).", "r²SCAN+rVV10 single point, 2 runs (40 atoms): 15 s (2×2×2 k-mesh, spin-polarised) and 19 s (32 k-points) on 16 vCPUs (Intel Xeon).", "r²SCAN+rVV10 relaxation (40 atoms, 2×2×2 k-mesh, 4 steps): 12 s on 16 vCPUs (Intel Xeon).", "r²SCAN+rVV10 single point with band energies, 2 runs (40 atoms, 2×2×2 k-mesh): 13 s (bands at 8 k-points) and 28 s (bands at 12 k-points) on 16 vCPUs (Intel Xeon).", "Together these used 24 vCPU-minutes."]}}